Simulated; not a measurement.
{"formula": "Co3Ru", "space_group": "P-6m2", "property": "plasma frequency and Fermi velocity", "method": {"name": "r²SCAN", "program": "The DFT code and BoltzTraP2 26.3.1", "known_error": "In our tests on 28 metals, its plasma frequencies missed the measured ones by 13% in the median and were mostly too high, most of all in the magnets Fe and FeSn, at 1.7 and 2.6 times the measured."}, "notes": ["BoltzTraP2 interpolated the bands from 480 irreducible k-points. The sums over the Fermi surface are at 300 K, without spin–orbit coupling. The plasma frequency is Drude's, unscreened. All electrons are taken to have one mean free path λ, which isn't calculated. Correlations that make electrons heavier are left out.", "These are the figures of the magnetic order that is given, and can change much with that order.", "The remaining notes are on the crystal's structure and ground state.", "r²SCAN puts the magnetic metals Cr, Fe and Co too low in energy beside many of their compounds, so one that has been made can seem unstable, most of all where that element is among its competing phases.", "r²SCAN can give a metal moments that are too large, or that the real one lacks, and can choose the wrong order."], "caution": "The crystal's structure or ground state is in some doubt; see the notes after the results.", "values": {"plasma_frequency_eV": 5.28, "rms_fermi_velocity_1e5_m_per_s": 4.48, "resistivity_times_mean_free_path_1e-16_ohm_m2": 8.26, "lowest_plasma_frequency_eV": 2.26, "highest_plasma_frequency_eV": 6.26, "resistivity_times_mean_free_path_along_best_axis_1e-16_ohm_m2": 5.97, "resistivity_times_mean_free_path_along_worst_axis_1e-16_ohm_m2": 35.3}, "structure": {"cell": {"a": 2.574, "c": 8.062}, "sites": [["Co", "1a", 0, 0, 0], ["Co", "2h", "1/3", "2/3", 0.2428], ["Ru", "1b", 0, 0, 0.5]], "relaxed_in": "r²SCAN", "starting_structure": "an ordered model of a disordered alloy, made by putting other elements into a structure from the Materials Project or the Crystallography Open Database and relaxing it with the learned potential PET-OMat"}, "ground_state": {"method": "r²SCAN", "program": "dft", "energy_above_hull_meV_per_atom": 150, "magnetic_order": "antiferromagnetic"}, "notes_on_the_results": {"notes": ["The plasma frequency is 6.26 eV in the ab plane and 2.26 along c, with a root mean square of 5.28.", "The resistivity times λ is 5.97 × 10⁻¹⁶ Ω m² in the ab plane and 35.3 along c, with a harmonic mean of 8.26.", "The remaining notes are on the crystal's structure and ground state.", "Another structure of this formula, one built by analogy with a form of RuIr₃, in space group I4/mmm, lies 11 meV per atom below the crystal."]}, "run_times": {"this_property": ["r²SCAN single point with band energies, 5 runs (8 atoms, 1,083 k-points, spin-polarised): from 15 s (bands at 74 k-points) to 29 s (bands at 480 k-points) on 16 vCPUs (AMD EPYC), summing to 1.9 min.", "BoltzTraP2, band interpolation and Boltzmann transport, 3 runs (8 atoms, 26 bands): from 9 s (74 irreducible k-points) to 18 s (480 irreducible k-points) on 4 vCPUs (AMD EPYC), summing to 40 s.", "Together these used 33 vCPU-minutes."]}}